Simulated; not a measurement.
{"formula": "ScHf2NbC4", "space_group": "P2/m", "property": "band gap", "method": {"name": "HSE06, without phonons or spin–orbit coupling", "program": "dft", "known_error": "In our tests HSE06 closed several narrow gaps, of up to 0.3 eV, and an optical one of 0.75 eV. A zero can also be false where the real crystal has a lower symmetry."}, "values": {"band_gap_eV": 0.0}, "structure": {"cell": {"a": 5.608, "b": 3.248, "c": 5.63, "beta": 109.22}, "sites": [["Sc", "1a", 0, 0, 0], ["Hf", "1e", 0.5, 0.5, 0], ["Hf", "1g", 0.5, 0, 0.5], ["Nb", "1f", 0, 0.5, 0.5], ["C", "2m", 0.2455, 0, 0.7436], ["C", "2n", 0.2497, 0.5, 0.2577]], "relaxed_in": "r²SCAN", "starting_structure": "a calculated one from the Alexandria database"}, "ground_state": {"method": "r²SCAN", "program": "dft", "energy_above_hull_meV_per_atom": 19, "band_gap_eV": 0.0, "band_gap_with_spin_orbit_eV": 0.0, "magnetic_order": "none"}, "run_times": {"this_property": ["HSE06 single point with band energies (8 atoms, 150 k-points, bands at 5 k-points): 95 s on 16 vCPUs (AMD EPYC)."]}}